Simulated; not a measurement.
{"formula": "CsC2N5", "space_group": "C2/c", "property": "effective masses", "method": {"name": "r²SCAN without spin–orbit coupling or phonons, as the bare bands' conductivity masses, averaged over each edge's carriers at 300 K", "program": "The DFT code and BoltzTraP2 26.3.1"}, "notes": ["A carrier's mass is the harmonic mean over directions.", "The distance to the next band is the least at one k-point, among the states within 0.1 eV of the edge.", "Values are capped at 50 mₑ. A heavier mass is only rough, and the interpolation's noise can make it far too light.", "The remaining notes are on the crystal's structure and ground state.", "The gap in r²SCAN is typically 20 to 30% too narrow, by our tests."], "caution": "Some of these results are doubtful; see the notes after them.", "structure": {"cell": {"a": 8.424, "b": 11.095, "c": 6.908, "beta": 120.76}, "sites": [["Cs", "4e", 0, 0.1122, 0.25], ["C", "4e", 0, 0.5779, 0.25], ["C", "4e", 0, 0.7052, 0.25], ["N", "4e", 0, 0.8095, 0.25], ["N", "8f", 0.0871, 0.3981, 0.2758], ["N", "8f", 0.147, 0.4894, 0.7937]], "relaxed_in": "r²SCAN", "starting_structure": "a measured one from the Crystallography Open Database"}, "values": {"electron_mass_mₑ": 5.3, "electron_masses_by_direction_mₑ": {"at 10° from the normal to the ab plane": 4.0, "along b": 4.2, "at 10° from a": 12}, "electron_density_of_states_mass_mₑ": 6.6, "effective_density_of_conduction_states_at_300_K_per_cm3": 4.3e+20, "conduction_bottom_at": "Γ", "distance_to_the_next_conduction_band_eV": 0.17, "hole_mass_mₑ": 7.8, "hole_masses_by_direction_mₑ": {"along c": 3.0, "along b": 24, "normal to the bc plane": "over 50"}, "hole_density_of_states_mass_mₑ": 9.4, "effective_density_of_valence_states_at_300_K_per_cm3": 7.3e+20, "valence_top_at": "Γ", "distance_to_the_next_valence_band_eV": 0.1}, "ground_state": {"method": "r²SCAN", "program": "dft", "energy_above_hull_meV_per_atom": 246, "magnetic_order": "none"}, "notes_on_the_results": {"notes": ["Holes, whose edge lies at Γ: 3.04 mₑ along c, 24.5 along b and 62 normal to the bc plane, with a harmonic mean of 7.76. Their density-of-states mass, with all bands and valleys, is 9.44 mₑ. At the edge's own wavevector, the next band lies 0.23 eV lower. Among the states within 0.1 eV of the edge, that vertical distance falls to about 0.10 eV."], "on_the_method": {"known_error": "We have no test on bands as narrow as its electrons' and holes', whose masses depend strongly on the functional, and whose real carriers often hop as small polarons."}}, "run_times": {"this_property": ["r²SCAN single point with band energies, 5 runs (16 atoms, 36 k-points): from 8 s (bands at 64 k-points) to 21 s (bands at 320 k-points) on 16 vCPUs (AMD EPYC), summing to 71 s.", "r²SCAN single point with band energies (16 atoms, 36 k-points, bands at 1 k-point): 7 s on 4 vCPUs (AMD EPYC).", "BoltzTraP2, band interpolation and Boltzmann transport (16 atoms, 8 bands, 407 irreducible k-points): 5 s on 4 vCPUs (Intel Xeon).", "Together these used 20 vCPU-minutes."]}}